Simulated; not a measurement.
{"formula": "V2WRh9", "space_group": "P4/mmm", "property": "relaxed structure and formation energy", "method": {"name": "r²SCAN", "program": "dft", "known_error": "On alloys and other crystals with few anions or none in our tests, it missed measured formation enthalpies by 0.05 eV per atom and volumes by 1.5% on average. Its competing phases and elements may have used any of our builds. Put on one zero, their energies agreed within 0.13 meV per atom in nine of ten, but about one magnetic run in fifty ended in another state."}, "notes": ["A learned potential took the relaxation's first steps, and DFT finished it. No distortion of lower symmetry was looked for, except any that an order of spins or orbitals brings, so the crystal may be unstable against one.", "The values with spin–orbit coupling rest on a further run, with no atom moved. All the others leave it out.", "The hull is built from a list of measured and predicted phases of these elements, in the same method. Most of those were relaxed by a learned potential and then loosely by DFT, which in a few left the potential's cell as it was.", "In our tests the cohesive energies of 22 transition metals missed by 0.4 eV per atom on average, and a compound carries its elements' errors in proportion.", "The states at the Fermi level are averaged over about 0.1 eV.", "A label such as Rh1 counts that element's sites, in the structure's order.", "The formation energy is relative to bcc V, bcc W and fcc Rh.", "Our list of phases has no other structure of this formula, so none was compared."], "values": {"formation_energy_eV_per_atom": -0.359, "energy_above_hull_meV_per_atom": 20, "cohesive_energy_eV_per_atom": 5.88, "band_gap_eV": 0.0, "states_at_fermi_level_per_eV_per_atom": 0.53, "unenhanced_sommerfeld_coefficient_mJ_per_K2_per_mol_of_atoms": 1.26, "density_g_per_cm3": 12.27, "volume_Å3_per_atom": 13.66, "magnetic_order": "none", "formation_energy_with_spin_orbit_eV_per_atom": -0.355, "band_gap_with_spin_orbit_eV": 0.0, "states_at_fermi_level_with_spin_orbit_per_eV_per_atom": 0.53, "dimensions_of_bonding": 3, "is_polar": false, "nearest_neighbours_Å": {"V–Rh": 2.65, "Rh–Rh": 2.67, "W–Rh": 2.68}, "neighbours": {"V": "12 Rh (4 at 2.65, 4 at 2.68 and 4 at 2.70 Å) [cuboctahedron]", "W": "12 Rh (4 at 2.68 and 8 at 2.70 Å) [cuboctahedron]", "Rh1": "4 W at 2.68 Å and 8 Rh at 2.70 Å [cuboctahedron]", "Rh2": "4 V at 2.65 Å and 8 Rh at 2.68 Å [cuboctahedron]", "Rh3": "8 Rh (4 at 2.67 and 4 at 2.68 Å) and 4 V at 2.68 Å [cuboctahedron]", "Rh4": "8 Rh (2 at 2.67, 4 at 2.68 and 2 at 2.70 Å), 2 W at 2.70 Å and 2 V at 2.70 Å [cuboctahedron]"}, "shortest_distances_of_other_pairs_Å": {"V–V": 3.7, "W–W": 3.8, "V–W": 3.84}, "lowest_mixture_of_other_formulas": [{"formula": "VWRh6", "space_group": "P-6m2", "share_of_atoms": 0.667, "formation_energy_eV_per_atom": -0.356, "structure_is_from": "OQMD"}, {"formula": "VRh3", "space_group": "P6_3/mmc", "share_of_atoms": 0.333, "formation_energy_eV_per_atom": -0.424, "structure_is_from": "the Materials Project"}], "energy_above_that_mixture_meV_per_atom": 20}, "structure": {"cell": {"a": 3.797, "c": 11.375}, "sites": [["V", "2g", 0, 0, 0.3373], ["W", "1a", 0, 0, 0], ["Rh", "1c", 0.5, 0.5, 0], ["Rh", "2e", 0, 0.5, 0.5], ["Rh", "2h", 0.5, 0.5, 0.3339], ["Rh", "4i", 0, 0.5, 0.1682]], "relaxed_in": "r²SCAN", "before_relaxation": {"source": "a calculated one from the Alexandria database", "space_group": "P4/mmm", "cell": {"a": 3.833, "c": 11.485}, "sites": [["V", "2g", 0, 0, 0.3372], ["W", "1a", 0, 0, 0], ["Rh", "1c", 0.5, 0.5, 0], ["Rh", "2e", 0, 0.5, 0.5], ["Rh", "2h", 0.5, 0.5, 0.334], ["Rh", "4i", 0, 0.5, 0.1683]]}}, "notes_on_the_results": {"notes": ["The VRh₃ in the mixture lies 9 meV per atom below a measured form, which is in space group Pm-3m (COD 1523066).", "No lower state came from starting with parallel or opposed spins."]}, "run_times": {"relaxation_and_ground_state": ["The learned potential PET-OMat, first guess at the structure, which DFT may not use (12 atoms): 8 s on 4 vCPUs (AMD EPYC).", "r²SCAN single point, 10 runs (12 atoms): from 11 s (200 k-points, light settings) to 29 s (486 k-points) on 4 vCPUs (Intel Xeon), summing to 3.3 min.", "r²SCAN single point, 4 runs (24 atoms, spin-polarised, light settings): from 14 s (98 k-points) to 33 s (100 k-points) on 16 vCPUs (Intel Xeon), summing to 85 s.", "r²SCAN relaxation, 2 runs (12 atoms): 10 s (486 k-points, 4 steps) and 11 s (256 k-points, 5 steps) on 16 vCPUs (Intel Xeon).", "r²SCAN single point with band energies (12 atoms, 288 k-points, bands at 126 k-points): 11 s on 16 vCPUs (Intel Xeon).", "r²SCAN single point with density of states (12 atoms, 128 k-points, 1,024-point k-mesh for the density of states): 33 s on 4 vCPUs (Intel Xeon).", "r²SCAN+SOC single point with density of states (12 atoms, 128 k-points, 1,024-point k-mesh for the density of states): 32 s on 16 vCPUs (Intel Xeon).", "Together these used 56 vCPU-minutes."]}}